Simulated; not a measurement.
{"material": "amorphous B₀.₅Mg₀.₅O₀.₉₁N₀.₂₃ on 4H-SiC", "family": "amorphous insulators on GaN and silicon carbide", "design": {"channel": "4H-SiC", "host": "B", "guest": "Mg", "share": 0.5, "nitrogen": 0.2}, "what": "one periodic stack of amorphous B₀.₅Mg₀.₅O₀.₉₁N₀.₂₃ and 4H-SiC(0001), with two interfaces", "formula": "Mg30B30C120H24N16O63Si120", "method": "Quenched from the melt with the learned potential PET-MAD, and partly relaxed in r²SCAN with the channel's inner planes held. The barriers use this stack's line-up, HSE06 edges for the channel, and dielectric-dependent PBE0 edges for the vibrating glass. The channel is two mirrored halves, whose backs are capped with hydrogen and face each other across a gap.", "check_against_measurements": {"summary": "Barriers for holes were compared with 18 photoemission values from three groups, mostly of simple oxides on GaN. A change of insulator within one group's values was 0.63 eV off, against 1.03 eV for predicting no change, but among the metal oxides alone it was hardly better than predicting no change. Barriers for electrons failed the same check (1.6 eV off, no better than no change), and oxynitrides, the interface's own dipole and the other properties are unchecked.", "properties": {"barrier for holes": {"bar": "missed, with an error in a change of 0.63 eV, where 0.5 was allowed and predicting no change gives 1.03", "least_change_taken_as_resolved": "0.65 eV"}}, "failed": {"barrier for electrons": "an error in a change of 1.63 eV, against a bar of 0.50 and 1.60 for predicting no change"}}, "known_limit": "Against 12 measured cases on GaN and SiC, ten of this method's conduction edges were within about 0.8 eV, as often high as low. MgO's was about 3 eV too low, and that of an oxide of Al and Ti 1.5 eV too high. So a change in the barrier for electrons between insulators was no better than predicting none.", "caveats": ["By our own rule, a cell is partly crystallised if its cations' strongest Bragg peak is over half a perfect crystal's. Glassy ones have 0.15 to 0.4 of it, and some lie between.", "The hybrid's gaps of these glasses can miss those of real films by about 2 eV either way. Silica's is 9.9 eV against a measured 8.9 (Afanas'ev and Stesmans, 2000), and MgO's barriers on GaN are 2.3 eV for holes and 0.1 for electrons, against a measured 1.2 and 2.8 (Supardan and colleagues, 2019)."], "why_null": "On GaN, this method put the conduction edge about 3 eV too low for MgO, and 1.5 eV too high for an oxide of Al and Ti, so it gives no barrier for electrons for insulators like those.", "quench_ps": 14.1, "partly_crystallised": false, "strongest_bragg_peak_of_the_cations": 0.166, "barriers_ev": {"electrons": null, "holes": 3.554}, "r2scan_gap_at_one_k_point_ev": 1.416, "largest_force_left_ev_angstrom": 0.114, "structure_from_learned_potential": {"lattice_angstrom": [[9.228, 5.328, 0.0], [-9.228, 5.328, 0.0], [0.0, 0.0, 45.74]], "sites_fractional": [["Si", 0.9974, 0.5002, 0.5993], ["Si", 0.1649, 0.835, 0.598], ["Si", 0.996, 0.0046, 0.5997], ["Si", 0.1639, 0.3338, 0.601], ["Si", 0.3327, 0.6691, 0.5976], ["Si", 0.3336, 0.1678, 0.6002], ["Si", 0.4952, 0.5003, 0.5984], ["Si", 0.6644, 0.8345, 0.5988], ["Si", 0.4994, 0.0032, 0.6004], ["Si", 0.6697, 0.3435, 0.5988], ["Si", 0.8313, 0.6642, 0.5994], ["Si", 0.8328, 0.1651, 0.5972], ["C", 0.1655, 0.6685, 0.585], ["C", 0.3336, 0.0016, 0.5859], ["C", 0.1662, 0.1682, 0.5867], ["C", 0.3289, 0.4999, 0.5853], ["C", 0.4995, 0.8371, 0.5856], ["C", 0.4979, 0.3346, 0.5853], ["C", 0.6642, 0.6672, 0.5857], ["C", 0.8305, 0.9996, 0.5839], ["C", 0.666, 0.1699, 0.5867], ["C", 0.8347, 0.5031, 0.5841], ["C", 0.9974, 0.8361, 0.5863], ["C", 0.9984, 0.3324, 0.5858], ["Si", 0.1662, 0.6669, 0.5439], ["Si", 0.3337, 0.0004, 0.5443], ["Si", 0.1666, 0.167, 0.5448], ["Si", 0.3321, 0.4994, 0.5441], ["Si", 0.5001, 0.8343, 0.5441], ["Si", 0.4995, 0.3336, 0.5442], ["Si", 0.6663, 0.6667, 0.5442], ["Si", 0.8331, 0.9997, 0.5434], ["Si", 0.6664, 0.1672, 0.5444], ["Si", 0.8336, 0.5007, 0.5437], ["Si", 0.9992, 0.8337, 0.5444], ["Si", 0.9999, 0.3331, 0.5443], ["C", 0.1667, 0.5, 0.5304], ["C", 0.3333, 0.8333, 0.5304], ["C", 0.1667, 1.0, 0.5304], ["C", 0.3333, 0.3333, 0.5304], ["C", 0.5, 0.6667, 0.5304], ["C", 0.5, 0.1667, 0.5304], ["C", 0.6667, 0.5, 0.5304], ["C", 0.8333, 0.8333, 0.5304], ["C", 0.6667, 1.0, 0.5304], ["C", 0.8333, 0.3333, 0.5304], ["C", 0.0, 0.6667, 0.5304], ["C", 0.0, 0.1667, 0.5304], ["Si", 0.1667, 0.5, 0.489], ["Si", 0.3333, 0.8333, 0.489], ["Si", 0.1667, 1.0, 0.489], ["Si", 0.3333, 0.3333, 0.489], ["Si", 0.5, 0.6667, 0.489], ["Si", 0.5, 0.1667, 0.489], ["Si", 0.6667, 0.5, 0.489], ["Si", 0.8333, 0.8333, 0.489], ["Si", 0.6667, 1.0, 0.489], ["Si", 0.8333, 0.3333, 0.489], ["Si", 0.0, 0.6667, 0.489], ["Si", 0.0, 0.1667, 0.489], ["C", 0.1667, 0.6667, 0.4753], ["C", 0.3333, 0.0, 0.4753], ["C", 0.1667, 0.1667, 0.4753], ["C", 0.3333, 0.5, 0.4753], ["C", 0.5, 0.8333, 0.4753], ["C", 0.5, 0.3333, 0.4753], ["C", 0.6667, 0.6667, 0.4753], ["C", 0.8333, 0.0, 0.4753], ["C", 0.6667, 0.1667, 0.4753], ["C", 0.8333, 0.5, 0.4753], ["C", 0.0, 0.8333, 0.4753], ["C", 0.0, 0.3333, 0.4753], ["Si", 0.1667, 0.6667, 0.434], ["Si", 0.3333, 0.0, 0.434], ["Si", 0.1667, 0.1667, 0.434], ["Si", 0.3333, 0.5, 0.434], ["Si", 0.5, 0.8333, 0.434], ["Si", 0.5, 0.3333, 0.434], ["Si", 0.6667, 0.6667, 0.434], ["Si", 0.8333, 0.0, 0.434], ["Si", 0.6667, 0.1667, 0.434], ["Si", 0.8333, 0.5, 0.434], ["Si", 0.0, 0.8333, 0.434], ["Si", 0.0, 0.3333, 0.434], ["C", 1.0, 0.5, 0.4203], ["C", 0.1667, 0.8333, 0.4203], ["C", 0.0, 0.0, 0.4203], ["C", 0.1667, 0.3333, 0.4203], ["C", 0.3333, 0.6667, 0.4203], ["C", 0.3333, 0.1667, 0.4203], ["C", 0.5, 0.5, 0.4203], ["C", 0.6667, 0.8333, 0.4203], ["C", 0.5, 1.0, 0.4203], ["C", 0.6667, 0.3333, 0.4203], ["C", 0.8333, 0.6667, 0.4203], ["C", 0.8333, 0.1667, 0.4203], ["Si", 1.0, 0.5, 0.3789], ["Si", 0.1667, 0.8333, 0.3789], ["Si", 0.0, 0.0, 0.3789], ["Si", 0.1667, 0.3333, 0.3789], ["Si", 0.3333, 0.6667, 0.3789], ["Si", 0.3333, 0.1667, 0.3789], ["Si", 0.5, 0.5, 0.3789], ["Si", 0.6667, 0.8333, 0.3789], ["Si", 0.5, 1.0, 0.3789], ["Si", 0.6667, 0.3333, 0.3789], ["Si", 0.8333, 0.6667, 0.3789], ["Si", 0.8333, 0.1667, 0.3789], ["C", 0.1667, 0.6667, 0.3652], ["C", 0.3333, 0.0, 0.3652], ["C", 0.1667, 0.1667, 0.3652], ["C", 0.3333, 0.5, 0.3652], ["C", 0.5, 0.8333, 0.3652], ["C", 0.5, 0.3333, 0.3652], ["C", 0.6667, 0.6667, 0.3652], ["C", 0.8333, 0.0, 0.3652], ["C", 0.6667, 0.1667, 0.3652], ["C", 0.8333, 0.5, 0.3652], ["C", 0.0, 0.8333, 0.3652], ["C", 0.0, 0.3333, 0.3652], ["H", 0.1667, 0.6667, 0.3418], ["H", 0.3333, 0.0, 0.3418], ["H", 0.1667, 0.1667, 0.3418], ["H", 0.3333, 0.5, 0.3418], ["H", 0.5, 0.8333, 0.3418], ["H", 0.5, 0.3333, 0.3418], ["H", 0.6667, 0.6667, 0.3418], ["H", 0.8333, 0.0, 0.3418], ["H", 0.6667, 0.1667, 0.3418], ["H", 0.8333, 0.5, 0.3418], ["H", 0.0, 0.8333, 0.3418], ["H", 0.0, 0.3333, 0.3418], ["Si", 0.0048, 0.5035, 0.0025], ["Si", 0.1667, 0.8396, 0.998], ["Si", 0.9969, 0.9995, 0.0006], ["Si", 0.1651, 0.3305, 0.9982], ["Si", 0.3256, 0.6647, 0.999], ["Si", 0.3321, 0.1666, 0.9972], ["Si", 0.5017, 0.5035, 0.9977], ["Si", 0.6634, 0.8296, 0.9994], ["Si", 0.5054, 0.0068, 0.9974], ["Si", 0.6726, 0.3366, 0.9983], ["Si", 0.8351, 0.6662, 0.9989], ["Si", 0.8335, 0.1716, 0.0032], ["C", 0.168, 0.6725, 0.0142], ["C", 0.3363, 0.0032, 0.0123], ["C", 0.1669, 0.1661, 0.0132], ["C", 0.3331, 0.5009, 0.0124], ["C", 0.4965, 0.8325, 0.0114], ["C", 0.5013, 0.3352, 0.0111], ["C", 0.6675, 0.6661, 0.0133], ["C", 0.8299, 0.0003, 0.0139], ["C", 0.6672, 0.1701, 0.0153], ["C", 0.8356, 0.5013, 0.0137], ["C", 0.9986, 0.8336, 0.0136], ["C", 0.0027, 0.3351, 0.0144], ["Si", 0.1676, 0.6686, 0.0551], ["Si", 0.3341, 0.0009, 0.0539], ["Si", 0.1674, 0.1667, 0.0545], ["Si", 0.3336, 0.5002, 0.0542], ["Si", 0.4988, 0.8332, 0.054], ["Si", 0.5001, 0.3333, 0.0537], ["Si", 0.6667, 0.6663, 0.0546], ["Si", 0.8324, 0.9995, 0.0552], ["Si", 0.6659, 0.1672, 0.0555], ["Si", 0.8332, 0.5, 0.055], ["Si", 0.9999, 0.8332, 0.0547], ["Si", 0.0008, 0.3336, 0.0555], ["C", 0.1667, 0.5, 0.0687], ["C", 0.3333, 0.8333, 0.0687], ["C", 0.1667, 1.0, 0.0687], ["C", 0.3333, 0.3333, 0.0687], ["C", 0.5, 0.6667, 0.0687], ["C", 0.5, 0.1667, 0.0687], ["C", 0.6667, 0.5, 0.0687], ["C", 0.8333, 0.8333, 0.0687], ["C", 0.6667, 1.0, 0.0687], ["C", 0.8333, 0.3333, 0.0687], ["C", 0.0, 0.6667, 0.0687], ["C", 0.0, 0.1667, 0.0687], ["Si", 0.1667, 0.5, 0.1101], ["Si", 0.3333, 0.8333, 0.1101], ["Si", 0.1667, 1.0, 0.1101], ["Si", 0.3333, 0.3333, 0.1101], ["Si", 0.5, 0.6667, 0.1101], ["Si", 0.5, 0.1667, 0.1101], ["Si", 0.6667, 0.5, 0.1101], ["Si", 0.8333, 0.8333, 0.1101], ["Si", 0.6667, 1.0, 0.1101], ["Si", 0.8333, 0.3333, 0.1101], ["Si", 0.0, 0.6667, 0.1101], ["Si", 0.0, 0.1667, 0.1101], ["C", 0.1667, 0.6667, 0.1239], ["C", 0.3333, 0.0, 0.1239], ["C", 0.1667, 0.1667, 0.1239], ["C", 0.3333, 0.5, 0.1239], ["C", 0.5, 0.8333, 0.1239], ["C", 0.5, 0.3333, 0.1239], ["C", 0.6667, 0.6667, 0.1239], ["C", 0.8333, 0.0, 0.1239], ["C", 0.6667, 0.1667, 0.1239], ["C", 0.8333, 0.5, 0.1239], ["C", 0.0, 0.8333, 0.1239], ["C", 0.0, 0.3333, 0.1239], ["Si", 0.1667, 0.6667, 0.1652], ["Si", 0.3333, 0.0, 0.1652], ["Si", 0.1667, 0.1667, 0.1652], ["Si", 0.3333, 0.5, 0.1652], ["Si", 0.5, 0.8333, 0.1652], ["Si", 0.5, 0.3333, 0.1652], ["Si", 0.6667, 0.6667, 0.1652], ["Si", 0.8333, 0.0, 0.1652], ["Si", 0.6667, 0.1667, 0.1652], ["Si", 0.8333, 0.5, 0.1652], ["Si", 0.0, 0.8333, 0.1652], ["Si", 0.0, 0.3333, 0.1652], ["C", 1.0, 0.5, 0.1788], ["C", 0.1667, 0.8333, 0.1788], ["C", 0.0, 0.0, 0.1788], ["C", 0.1667, 0.3333, 0.1788], ["C", 0.3333, 0.6667, 0.1788], ["C", 0.3333, 0.1667, 0.1788], ["C", 0.5, 0.5, 0.1788], ["C", 0.6667, 0.8333, 0.1788], ["C", 0.5, 1.0, 0.1788], ["C", 0.6667, 0.3333, 0.1788], ["C", 0.8333, 0.6667, 0.1788], ["C", 0.8333, 0.1667, 0.1788], ["Si", 1.0, 0.5, 0.2202], ["Si", 0.1667, 0.8333, 0.2202], ["Si", 0.0, 0.0, 0.2202], ["Si", 0.1667, 0.3333, 0.2202], ["Si", 0.3333, 0.6667, 0.2202], ["Si", 0.3333, 0.1667, 0.2202], ["Si", 0.5, 0.5, 0.2202], ["Si", 0.6667, 0.8333, 0.2202], ["Si", 0.5, 1.0, 0.2202], ["Si", 0.6667, 0.3333, 0.2202], ["Si", 0.8333, 0.6667, 0.2202], ["Si", 0.8333, 0.1667, 0.2202], ["C", 0.1667, 0.6667, 0.234], ["C", 0.3333, 0.0, 0.234], ["C", 0.1667, 0.1667, 0.234], ["C", 0.3333, 0.5, 0.234], ["C", 0.5, 0.8333, 0.234], ["C", 0.5, 0.3333, 0.234], ["C", 0.6667, 0.6667, 0.234], ["C", 0.8333, 0.0, 0.234], ["C", 0.6667, 0.1667, 0.234], ["C", 0.8333, 0.5, 0.234], ["C", 0.0, 0.8333, 0.234], ["C", 0.0, 0.3333, 0.234], ["H", 0.1667, 0.6667, 0.2574], ["H", 0.3333, 0.0, 0.2574], ["H", 0.1667, 0.1667, 0.2574], ["H", 0.3333, 0.5, 0.2574], ["H", 0.5, 0.8333, 0.2574], ["H", 0.5, 0.3333, 0.2574], ["H", 0.6667, 0.6667, 0.2574], ["H", 0.8333, 0.0, 0.2574], ["H", 0.6667, 0.1667, 0.2574], ["H", 0.8333, 0.5, 0.2574], ["H", 0.0, 0.8333, 0.2574], ["H", 0.0, 0.3333, 0.2574], ["N", 0.9171, 0.1081, 0.8682], ["O", 0.8879, 0.4653, 0.7161], ["B", 0.6843, 0.1793, 0.9617], ["N", 0.192, 0.7791, 0.8001], ["Mg", 0.6865, 0.678, 0.9418], ["B", 0.8365, 0.3341, 0.699], ["O", 0.9837, 0.9995, 0.9652], ["Mg", 0.9717, 0.0217, 0.7401], ["N", 0.3573, 0.2517, 0.8733], ["Mg", 0.4945, 0.8338, 0.6602], ["B", 0.2988, 0.2703, 0.6988], ["B", 0.4562, 0.5905, 0.8823], ["B", 0.2632, 0.7211, 0.701], ["O", 0.1251, 0.921, 0.6863], ["O", 0.5044, 0.5186, 0.9616], ["B", 0.9817, 0.2478, 0.8522], ["O", 0.2733, 0.7019, 0.8768], ["Mg", 0.4916, 0.1829, 0.9398], ["Mg", 0.7706, 0.2347, 0.7762], ["B", 0.4736, 0.0954, 0.7735], ["N", 0.143, 0.9752, 0.7418], ["Mg", 0.1367, 0.9998, 0.9436], ["O", 0.3582, 0.0148, 0.8695], ["B", 0.4475, 0.569, 0.7058], ["B", 0.5805, 0.9326, 0.8034], ["B", 0.4964, 0.2701, 0.8135], ["O", 0.6445, 0.0043, 0.8685], ["Mg", 0.8203, 0.0089, 0.9506], ["N", 0.4423, 0.5899, 0.7364], ["O", 0.3928, 0.2159, 0.6959], ["N", 0.8933, 0.3, 0.8418], ["O", 0.9636, 0.6828, 0.8269], ["Mg", 0.3216, 0.4795, 0.9434], ["B", 0.1789, 0.7072, 0.897], ["O", 0.8272, 0.6483, 0.9633], ["O", 0.5049, 0.0113, 0.6374], ["O", 0.7912, 0.4762, 0.8994], ["O", 0.3291, 0.835, 0.6818], ["B", 0.9504, 0.0678, 0.8972], ["O", 0.3379, 0.6755, 0.6338], ["O", 0.1552, 0.2007, 0.6998], ["O", 0.2878, 0.6424, 0.9618], ["O", 0.5953, 0.9235, 0.7156], ["Mg", 0.2475, 0.1519, 0.771], ["O", 0.9434, 0.3125, 0.6893], ["Mg", 0.3184, 0.5076, 0.657], ["Mg", 0.0249, 0.2005, 0.6682], ["Mg", 0.6902, 0.1944, 0.6524], ["B", 0.7388, 0.5051, 0.6502], ["O", 0.0249, 0.5173, 0.9665], ["Mg", 0.2198, 0.5198, 0.8557], ["Mg", 0.0728, 0.4591, 0.7206], ["O", 0.1286, 0.3121, 0.8481], ["Mg", 0.4543, 0.7948, 0.7463], ["Mg", 0.1375, 0.7891, 0.7574], ["B", 0.8196, 0.9867, 0.6383], ["O", 0.6892, 0.463, 0.7417], ["B", 0.0632, 0.287, 0.76], ["O", 0.6911, 0.6771, 0.7894], ["Mg", 0.1611, 0.663, 0.6519], ["O", 0.8039, 0.0038, 0.9084], ["N", 0.9623, 0.0039, 0.6376], ["O", 0.4408, 0.6076, 0.853], ["O", 0.4063, 0.9376, 0.772], ["B", 0.3545, 0.3554, 0.8878], ["O", 0.2488, 0.73, 0.7304], ["O", 0.1175, 0.96, 0.8538], ["O", 0.6732, 0.5044, 0.6763], ["Mg", 0.4899, 0.3383, 0.6582], ["O", 0.3636, 0.3471, 0.7536], ["Mg", 0.5704, 0.2763, 0.7207], ["O", 0.0031, 0.5035, 0.6341], ["O", 0.5338, 0.2325, 0.8408], ["O", 0.8557, 0.0085, 0.7029], ["O", 0.1642, 0.3373, 0.6369], ["O", 0.4846, 0.501, 0.6344], ["O", 0.1354, 0.8103, 0.8875], ["O", 0.5824, 0.6814, 0.8974], ["N", 0.6953, 0.3217, 0.9604], ["O", 0.8174, 0.1756, 0.9662], ["B", 0.149, 0.6032, 0.9492], ["O", 0.8234, 0.1293, 0.6349], ["O", 0.9314, 0.6336, 0.7545], ["B", 0.7273, 0.9642, 0.7119], ["O", 0.0757, 0.1753, 0.7696], ["O", 0.3232, 0.1606, 0.9608], ["N", 0.5474, 0.0477, 0.9609], ["N", 0.4154, 0.1559, 0.7929], ["O", 0.1625, 0.8369, 0.6345], ["O", 0.4474, 0.8825, 0.8195], ["O", 0.1872, 0.4214, 0.7505], ["B", 0.7701, 0.0347, 0.8801], ["Mg", 0.9919, 0.8407, 0.6527], ["Mg", 0.8794, 0.5225, 0.9399], ["O", 0.5851, 0.1665, 0.7542], ["O", 0.0781, 0.5423, 0.8252], ["Mg", 0.6817, 0.173, 0.8425], ["O", 0.8272, 0.757, 0.9042], ["O", 0.8422, 0.4119, 0.8011], ["O", 0.6709, 0.8263, 0.9638], ["Mg", 0.5588, 0.4977, 0.7656], ["N", 0.3435, 0.4676, 0.8982], ["Mg", 0.4371, 0.8781, 0.8643], ["B", 0.0824, 0.6756, 0.8187], ["O", 0.7389, 0.7107, 0.856], ["O", 0.5019, 0.6699, 0.6837], ["N", 0.6801, 0.8576, 0.6372], ["Mg", 0.5867, 0.5966, 0.8288], ["Mg", 0.1438, 0.1461, 0.8629], ["Mg", 0.3165, 0.9983, 0.6609], ["N", 0.678, 0.363, 0.6358], ["B", 0.1411, 0.9568, 0.7135], ["B", 0.4525, 0.1871, 0.87], ["B", 0.3381, 0.8642, 0.7991], ["B", 0.6789, 0.3538, 0.8969], ["Mg", 0.9433, 0.7606, 0.8662], ["O", 0.3418, 0.1645, 0.6359], ["O", 0.2016, 0.5841, 0.6883], ["O", 0.5818, 0.8227, 0.7869], ["Mg", 0.8311, 0.591, 0.7941], ["O", 0.1622, 0.3304, 0.9633], ["O", 0.694, 0.2454, 0.6933], ["O", 0.6809, 0.0711, 0.8042], ["O", 0.3721, 0.4257, 0.6925], ["O", 0.5487, 0.4161, 0.8078], ["B", 0.3286, 0.4499, 0.7474], ["N", 0.1151, 0.6204, 0.9209], ["O", 0.0701, 0.0767, 0.9065], ["Mg", 0.6508, 0.6657, 0.6575], ["N", 0.8233, 0.6503, 0.637], ["O", 0.1612, 0.8492, 0.963], ["O", 0.792, 0.8867, 0.7577], ["B", 0.8344, 0.5246, 0.7373], ["B", 0.702, 0.8027, 0.7777], ["B", 0.208, 0.9344, 0.8696], ["O", 0.9405, 0.2863, 0.753], ["B", 0.7194, 0.7198, 0.8853], ["B", 0.9349, 0.4172, 0.8229], ["N", 0.5608, 0.2252, 0.8945]]}, "structure_after_r2scan": {"lattice_angstrom": [[9.228, 5.328, 0.0], [-9.228, 5.328, 0.0], [0.0, 0.0, 45.74]], "sites_fractional": [["Si", 0.9989, 0.4985, 0.5997], ["Si", 0.1677, 0.8339, 0.5983], ["Si", 0.9986, 0.0038, 0.5998], ["Si", 0.1667, 0.3331, 0.6007], ["Si", 0.3344, 0.6673, 0.5977], ["Si", 0.3348, 0.1666, 0.6003], ["Si", 0.4975, 0.4991, 0.5984], ["Si", 0.6659, 0.8328, 0.599], ["Si", 0.4998, 0.0012, 0.6004], ["Si", 0.6714, 0.3418, 0.599], ["Si", 0.8333, 0.6624, 0.5995], ["Si", 0.8348, 0.164, 0.5974], ["C", 0.1671, 0.667, 0.5852], ["C", 0.3348, 0.0006, 0.5859], ["C", 0.1678, 0.1672, 0.5866], ["C", 0.3314, 0.4992, 0.5852], ["C", 0.5009, 0.8357, 0.5858], ["C", 0.4996, 0.3333, 0.5855], ["C", 0.6663, 0.6663, 0.5858], ["C", 0.8323, 0.9985, 0.584], ["C", 0.6673, 0.1683, 0.5869], ["C", 0.8363, 0.5015, 0.5842], ["C", 0.9997, 0.8351, 0.5866], ["C", 0.0001, 0.3316, 0.586], ["Si", 0.1664, 0.6665, 0.544], ["Si", 0.3339, 0.0001, 0.5443], ["Si", 0.1669, 0.1667, 0.5447], ["Si", 0.3325, 0.4992, 0.544], ["Si", 0.5002, 0.8341, 0.5441], ["Si", 0.4997, 0.3333, 0.5442], ["Si", 0.6666, 0.6666, 0.5442], ["Si", 0.8333, 0.9994, 0.5434], ["Si", 0.6666, 0.167, 0.5444], ["Si", 0.8338, 0.5004, 0.5438], ["Si", 0.9997, 0.8336, 0.5445], ["Si", 0.0001, 0.3329, 0.5443], ["C", 0.1667, 0.5, 0.5304], ["C", 0.3333, 0.8333, 0.5304], ["C", 0.1667, 1.0, 0.5304], ["C", 0.3333, 0.3333, 0.5304], ["C", 0.5, 0.6667, 0.5304], ["C", 0.5, 0.1667, 0.5304], ["C", 0.6667, 0.5, 0.5304], ["C", 0.8333, 0.8333, 0.5304], ["C", 0.6667, 1.0, 0.5304], ["C", 0.8333, 0.3333, 0.5304], ["C", 0.0, 0.6667, 0.5304], ["C", 0.0, 0.1667, 0.5304], ["Si", 0.1667, 0.5, 0.489], ["Si", 0.3333, 0.8333, 0.489], ["Si", 0.1667, 1.0, 0.489], ["Si", 0.3333, 0.3333, 0.489], ["Si", 0.5, 0.6667, 0.489], ["Si", 0.5, 0.1667, 0.489], ["Si", 0.6667, 0.5, 0.489], ["Si", 0.8333, 0.8333, 0.489], ["Si", 0.6667, 1.0, 0.489], ["Si", 0.8333, 0.3333, 0.489], ["Si", 0.0, 0.6667, 0.489], ["Si", 0.0, 0.1667, 0.489], ["C", 0.1667, 0.6667, 0.4753], ["C", 0.3333, 0.0, 0.4753], ["C", 0.1667, 0.1667, 0.4753], ["C", 0.3333, 0.5, 0.4753], ["C", 0.5, 0.8333, 0.4753], ["C", 0.5, 0.3333, 0.4753], ["C", 0.6667, 0.6667, 0.4753], ["C", 0.8333, 0.0, 0.4753], ["C", 0.6667, 0.1667, 0.4753], ["C", 0.8333, 0.5, 0.4753], ["C", 0.0, 0.8333, 0.4753], ["C", 0.0, 0.3333, 0.4753], ["Si", 0.1667, 0.6667, 0.434], ["Si", 0.3333, 0.0, 0.434], ["Si", 0.1667, 0.1667, 0.434], ["Si", 0.3333, 0.5, 0.434], ["Si", 0.5, 0.8333, 0.434], ["Si", 0.5, 0.3333, 0.434], ["Si", 0.6667, 0.6667, 0.434], ["Si", 0.8333, 0.0, 0.434], ["Si", 0.6667, 0.1667, 0.434], ["Si", 0.8333, 0.5, 0.434], ["Si", 0.0, 0.8333, 0.434], ["Si", 0.0, 0.3333, 0.434], ["C", 1.0, 0.5, 0.4203], ["C", 0.1667, 0.8333, 0.4203], ["C", 0.0, 0.0, 0.4203], ["C", 0.1667, 0.3333, 0.4203], ["C", 0.3333, 0.6667, 0.4203], ["C", 0.3333, 0.1667, 0.4203], ["C", 0.5, 0.5, 0.4203], ["C", 0.6667, 0.8333, 0.4203], ["C", 0.5, 1.0, 0.4203], ["C", 0.6667, 0.3333, 0.4203], ["C", 0.8333, 0.6667, 0.4203], ["C", 0.8333, 0.1667, 0.4203], ["Si", 1.0, 0.5, 0.3789], ["Si", 0.1667, 0.8333, 0.3789], ["Si", 0.0, 0.0, 0.3789], ["Si", 0.1667, 0.3333, 0.3789], ["Si", 0.3333, 0.6667, 0.3789], ["Si", 0.3333, 0.1667, 0.3789], ["Si", 0.5, 0.5, 0.3789], ["Si", 0.6667, 0.8333, 0.3789], ["Si", 0.5, 1.0, 0.3789], ["Si", 0.6667, 0.3333, 0.3789], ["Si", 0.8333, 0.6667, 0.3789], ["Si", 0.8333, 0.1667, 0.3789], ["C", 0.1667, 0.6667, 0.3652], ["C", 0.3333, 0.0, 0.3652], ["C", 0.1667, 0.1667, 0.3652], ["C", 0.3333, 0.5, 0.3652], ["C", 0.5, 0.8333, 0.3652], ["C", 0.5, 0.3333, 0.3652], ["C", 0.6667, 0.6667, 0.3652], ["C", 0.8333, 0.0, 0.3652], ["C", 0.6667, 0.1667, 0.3652], ["C", 0.8333, 0.5, 0.3652], ["C", 0.0, 0.8333, 0.3652], ["C", 0.0, 0.3333, 0.3652], ["H", 0.1667, 0.6667, 0.3418], ["H", 0.3333, 0.0, 0.3418], ["H", 0.1667, 0.1667, 0.3418], ["H", 0.3333, 0.5, 0.3418], ["H", 0.5, 0.8333, 0.3418], ["H", 0.5, 0.3333, 0.3418], ["H", 0.6667, 0.6667, 0.3418], ["H", 0.8333, 0.0, 0.3418], ["H", 0.6667, 0.1667, 0.3418], ["H", 0.8333, 0.5, 0.3418], ["H", 0.0, 0.8333, 0.3418], ["H", 0.0, 0.3333, 0.3418], ["Si", 0.0032, 0.5013, 0.0032], ["Si", 0.1657, 0.8363, 0.9984], ["Si", 0.9965, 0.9977, 0.0011], ["Si", 0.1633, 0.328, 0.9991], ["Si", 0.3244, 0.6617, 0.9997], ["Si", 0.331, 0.1644, 0.998], ["Si", 0.5004, 0.5014, 0.9984], ["Si", 0.662, 0.827, 0.9999], ["Si", 0.504, 0.0032, 0.9979], ["Si", 0.6709, 0.3346, 0.9987], ["Si", 0.8339, 0.6641, 0.9993], ["Si", 0.833, 0.1704, 0.0036], ["C", 0.167, 0.6703, 0.0145], ["C", 0.3351, 0.0007, 0.0125], ["C", 0.166, 0.1642, 0.0135], ["C", 0.3319, 0.4985, 0.0128], ["C", 0.4953, 0.8299, 0.0117], ["C", 0.5002, 0.3334, 0.0114], ["C", 0.6667, 0.6643, 0.0136], ["C", 0.8291, 0.9988, 0.0139], ["C", 0.6661, 0.168, 0.0154], ["C", 0.8343, 0.4995, 0.0139], ["C", 0.998, 0.8317, 0.0137], ["C", 0.0016, 0.3334, 0.0148], ["Si", 0.1674, 0.6683, 0.0553], ["Si", 0.3338, 0.0002, 0.0541], ["Si", 0.1672, 0.1662, 0.0547], ["Si", 0.3333, 0.4998, 0.0544], ["Si", 0.4985, 0.8325, 0.0542], ["Si", 0.5, 0.333, 0.0539], ["Si", 0.6666, 0.666, 0.0547], ["Si", 0.8323, 0.9993, 0.0552], ["Si", 0.6659, 0.167, 0.0556], ["Si", 0.8329, 0.4996, 0.0551], ["Si", 0.9997, 0.8328, 0.0547], ["Si", 0.0005, 0.3332, 0.0557], ["C", 0.1667, 0.5, 0.0687], ["C", 0.3333, 0.8333, 0.0687], ["C", 0.1667, 1.0, 0.0687], ["C", 0.3333, 0.3333, 0.0687], ["C", 0.5, 0.6667, 0.0687], ["C", 0.5, 0.1667, 0.0687], ["C", 0.6667, 0.5, 0.0687], ["C", 0.8333, 0.8333, 0.0687], ["C", 0.6667, 1.0, 0.0687], ["C", 0.8333, 0.3333, 0.0687], ["C", 0.0, 0.6667, 0.0687], ["C", 0.0, 0.1667, 0.0687], ["Si", 0.1667, 0.5, 0.1101], ["Si", 0.3333, 0.8333, 0.1101], ["Si", 0.1667, 1.0, 0.1101], ["Si", 0.3333, 0.3333, 0.1101], ["Si", 0.5, 0.6667, 0.1101], ["Si", 0.5, 0.1667, 0.1101], ["Si", 0.6667, 0.5, 0.1101], ["Si", 0.8333, 0.8333, 0.1101], ["Si", 0.6667, 1.0, 0.1101], ["Si", 0.8333, 0.3333, 0.1101], ["Si", 0.0, 0.6667, 0.1101], ["Si", 0.0, 0.1667, 0.1101], ["C", 0.1667, 0.6667, 0.1239], ["C", 0.3333, 0.0, 0.1239], ["C", 0.1667, 0.1667, 0.1239], ["C", 0.3333, 0.5, 0.1239], ["C", 0.5, 0.8333, 0.1239], ["C", 0.5, 0.3333, 0.1239], ["C", 0.6667, 0.6667, 0.1239], ["C", 0.8333, 0.0, 0.1239], ["C", 0.6667, 0.1667, 0.1239], ["C", 0.8333, 0.5, 0.1239], ["C", 0.0, 0.8333, 0.1239], ["C", 0.0, 0.3333, 0.1239], ["Si", 0.1667, 0.6667, 0.1652], ["Si", 0.3333, 0.0, 0.1652], ["Si", 0.1667, 0.1667, 0.1652], ["Si", 0.3333, 0.5, 0.1652], ["Si", 0.5, 0.8333, 0.1652], ["Si", 0.5, 0.3333, 0.1652], ["Si", 0.6667, 0.6667, 0.1652], ["Si", 0.8333, 0.0, 0.1652], ["Si", 0.6667, 0.1667, 0.1652], ["Si", 0.8333, 0.5, 0.1652], ["Si", 0.0, 0.8333, 0.1652], ["Si", 0.0, 0.3333, 0.1652], ["C", 1.0, 0.5, 0.1788], ["C", 0.1667, 0.8333, 0.1788], ["C", 0.0, 0.0, 0.1788], ["C", 0.1667, 0.3333, 0.1788], ["C", 0.3333, 0.6667, 0.1788], ["C", 0.3333, 0.1667, 0.1788], ["C", 0.5, 0.5, 0.1788], ["C", 0.6667, 0.8333, 0.1788], ["C", 0.5, 1.0, 0.1788], ["C", 0.6667, 0.3333, 0.1788], ["C", 0.8333, 0.6667, 0.1788], ["C", 0.8333, 0.1667, 0.1788], ["Si", 1.0, 0.5, 0.2202], ["Si", 0.1667, 0.8333, 0.2202], ["Si", 0.0, 0.0, 0.2202], ["Si", 0.1667, 0.3333, 0.2202], ["Si", 0.3333, 0.6667, 0.2202], ["Si", 0.3333, 0.1667, 0.2202], ["Si", 0.5, 0.5, 0.2202], ["Si", 0.6667, 0.8333, 0.2202], ["Si", 0.5, 1.0, 0.2202], ["Si", 0.6667, 0.3333, 0.2202], ["Si", 0.8333, 0.6667, 0.2202], ["Si", 0.8333, 0.1667, 0.2202], ["C", 0.1667, 0.6667, 0.234], ["C", 0.3333, 0.0, 0.234], ["C", 0.1667, 0.1667, 0.234], ["C", 0.3333, 0.5, 0.234], ["C", 0.5, 0.8333, 0.234], ["C", 0.5, 0.3333, 0.234], ["C", 0.6667, 0.6667, 0.234], ["C", 0.8333, 0.0, 0.234], ["C", 0.6667, 0.1667, 0.234], ["C", 0.8333, 0.5, 0.234], ["C", 0.0, 0.8333, 0.234], ["C", 0.0, 0.3333, 0.234], ["H", 0.1667, 0.6667, 0.2574], ["H", 0.3333, 0.0, 0.2574], ["H", 0.1667, 0.1667, 0.2574], ["H", 0.3333, 0.5, 0.2574], ["H", 0.5, 0.8333, 0.2574], ["H", 0.5, 0.3333, 0.2574], ["H", 0.6667, 0.6667, 0.2574], ["H", 0.8333, 0.0, 0.2574], ["H", 0.6667, 0.1667, 0.2574], ["H", 0.8333, 0.5, 0.2574], ["H", 0.0, 0.8333, 0.2574], ["H", 0.0, 0.3333, 0.2574], ["N", 0.9134, 0.0789, 0.8685], ["O", 0.9018, 0.4452, 0.7161], ["B", 0.6835, 0.1766, 0.9619], ["N", 0.1968, 0.7458, 0.8004], ["Mg", 0.6825, 0.6726, 0.9425], ["B", 0.8536, 0.3126, 0.6994], ["O", 0.9835, 0.9964, 0.9656], ["Mg", 0.969, 0.9851, 0.7444], ["N", 0.3545, 0.2242, 0.8734], ["Mg", 0.4967, 0.828, 0.6592], ["B", 0.3116, 0.2502, 0.6971], ["B", 0.4545, 0.5605, 0.8829], ["B", 0.271, 0.705, 0.701], ["O", 0.1241, 0.8993, 0.6866], ["O", 0.5029, 0.5153, 0.9623], ["B", 0.9778, 0.218, 0.8523], ["O", 0.2796, 0.6702, 0.8785], ["Mg", 0.4893, 0.1759, 0.9407], ["Mg", 0.7747, 0.2066, 0.7782], ["B", 0.4753, 0.0593, 0.7736], ["N", 0.1432, 0.9456, 0.7423], ["Mg", 0.1369, 0.9949, 0.9449], ["O", 0.3532, 0.9864, 0.8718], ["B", 0.4569, 0.5492, 0.7051], ["B", 0.5813, 0.8985, 0.8054], ["B", 0.483, 0.2273, 0.8138], ["O", 0.6421, 0.979, 0.8705], ["Mg", 0.8197, 0.0065, 0.9519], ["N", 0.4486, 0.5617, 0.736], ["O", 0.4069, 0.1959, 0.6944], ["N", 0.8882, 0.2705, 0.8424], ["O", 0.9689, 0.6615, 0.8261], ["Mg", 0.319, 0.4689, 0.9443], ["B", 0.1771, 0.6763, 0.8964], ["O", 0.8247, 0.6446, 0.9637], ["O", 0.5039, 0.0065, 0.6377], ["O", 0.7907, 0.4557, 0.8995], ["O", 0.336, 0.8255, 0.6835], ["B", 0.9511, 0.0433, 0.8974], ["O", 0.3412, 0.6717, 0.6339], ["O", 0.169, 0.18, 0.6979], ["O", 0.2849, 0.6348, 0.9625], ["O", 0.6021, 0.9004, 0.7206], ["Mg", 0.2534, 0.1248, 0.7696], ["O", 0.9628, 0.2912, 0.6917], ["Mg", 0.3252, 0.5037, 0.6568], ["Mg", 0.0446, 0.1939, 0.6667], ["Mg", 0.6898, 0.1879, 0.6517], ["B", 0.7467, 0.5031, 0.6505], ["O", 0.0212, 0.5133, 0.9672], ["Mg", 0.2206, 0.4918, 0.8557], ["Mg", 0.0914, 0.4491, 0.7212], ["O", 0.1251, 0.2846, 0.8485], ["Mg", 0.4555, 0.7599, 0.7477], ["Mg", 0.1456, 0.7638, 0.7577], ["B", 0.8222, 0.9847, 0.6382], ["O", 0.699, 0.4299, 0.7428], ["B", 0.0709, 0.2633, 0.7608], ["O", 0.6846, 0.6317, 0.791], ["Mg", 0.1647, 0.6589, 0.6521], ["O", 0.8077, 0.9858, 0.9098], ["N", 0.965, 0.0019, 0.6379], ["O", 0.4357, 0.569, 0.8534], ["O", 0.4135, 0.9019, 0.7729], ["B", 0.3536, 0.3271, 0.8887], ["O", 0.2524, 0.6998, 0.7308], ["O", 0.1146, 0.9344, 0.8538], ["O", 0.6822, 0.5024, 0.6768], ["Mg", 0.4969, 0.338, 0.6576], ["O", 0.3705, 0.3148, 0.7509], ["Mg", 0.5794, 0.2445, 0.7206], ["O", 0.0052, 0.5006, 0.6345], ["O", 0.5244, 0.1927, 0.8408], ["O", 0.8579, 0.9685, 0.7074], ["O", 0.1712, 0.3366, 0.6365], ["O", 0.4907, 0.4999, 0.6344], ["O", 0.1296, 0.7702, 0.8834], ["O", 0.5819, 0.6586, 0.8972], ["N", 0.6925, 0.3181, 0.9607], ["O", 0.8168, 0.174, 0.9665], ["B", 0.1459, 0.5917, 0.9499], ["O", 0.8251, 0.1269, 0.6349], ["O", 0.94, 0.6098, 0.7545], ["B", 0.7303, 0.9335, 0.715], ["O", 0.084, 0.1515, 0.7705], ["O", 0.3221, 0.1571, 0.9615], ["N", 0.5479, 0.0445, 0.9616], ["N", 0.4104, 0.1142, 0.7926], ["O", 0.1687, 0.8349, 0.6347], ["O", 0.4486, 0.8531, 0.8215], ["O", 0.1969, 0.3952, 0.7505], ["B", 0.7694, 0.0104, 0.8814], ["Mg", 0.9962, 0.8377, 0.6522], ["Mg", 0.8742, 0.5147, 0.9408], ["O", 0.5897, 0.1364, 0.7553], ["O", 0.075, 0.5136, 0.8271], ["Mg", 0.6771, 0.1407, 0.8434], ["O", 0.8288, 0.7394, 0.9031], ["O", 0.8383, 0.3869, 0.8025], ["O", 0.67, 0.8231, 0.9642], ["Mg", 0.5607, 0.4546, 0.7666], ["N", 0.3466, 0.44, 0.8999], ["Mg", 0.4368, 0.8538, 0.8671], ["B", 0.0848, 0.6474, 0.819], ["O", 0.7311, 0.6648, 0.8561], ["O", 0.5055, 0.6563, 0.6842], ["N", 0.6834, 0.8548, 0.6377], ["Mg", 0.5757, 0.5495, 0.8298], ["Mg", 0.142, 0.1199, 0.8631], ["Mg", 0.3213, 0.9969, 0.6614], ["N", 0.6821, 0.3598, 0.6363], ["B", 0.1395, 0.9328, 0.7137], ["B", 0.4486, 0.159, 0.871], ["B", 0.3425, 0.8324, 0.8002], ["B", 0.6784, 0.3331, 0.8967], ["Mg", 0.9393, 0.7309, 0.8653], ["O", 0.3432, 0.1629, 0.6361], ["O", 0.2091, 0.5707, 0.6871], ["O", 0.5801, 0.7824, 0.7906], ["Mg", 0.8409, 0.5717, 0.7934], ["O", 0.1577, 0.325, 0.9642], ["O", 0.7108, 0.2245, 0.6935], ["O", 0.6816, 0.0371, 0.8054], ["O", 0.3838, 0.407, 0.6908], ["O", 0.521, 0.3691, 0.8084], ["B", 0.3366, 0.4199, 0.7459], ["N", 0.1116, 0.6001, 0.9211], ["O", 0.0735, 0.0577, 0.9066], ["Mg", 0.6575, 0.6626, 0.6573], ["N", 0.8281, 0.6482, 0.6372], ["O", 0.1605, 0.8425, 0.9633], ["O", 0.8023, 0.8571, 0.7649], ["B", 0.8442, 0.4984, 0.7375], ["B", 0.7003, 0.7637, 0.7816], ["B", 0.2036, 0.9038, 0.869], ["O", 0.9495, 0.2677, 0.7559], ["B", 0.7169, 0.6904, 0.8849], ["B", 0.9311, 0.3898, 0.8242], ["N", 0.5601, 0.2037, 0.8947]]}, "definitions": "The barrier for holes is the channel's valence edge less the insulator's, and that for electrons is the insulator's conduction edge less the channel's. By our own rule, the glass's valence edge passes over one filled level for every 20 anions, which in oxides usually puts it 0.2 to 0.7 eV under the highest, and with nitrogen can put it further. Its conduction edge passes over up to as many empty levels that are spread over fewer than ten atoms.", "run_times": ["r²SCAN and HSE06 on the channel's crystal (8 atoms): 8 s on 16 vCPUs (Intel Xeon).", "melt, quench and vibrations of the glass with PET-MAD, 6 runs (137 atoms): 1,331 to 2,767 s each on 4 vCPUs (AMD EPYC, Intel Xeon).", "r²SCAN relaxation of the glass in the DFT code, 6 runs (137 atoms): 206 to 700 s each on 16 vCPUs (AMD EPYC, Intel Xeon).", "levels of the glass in the DFT code, once with HSE06 and twice with dielectric-dependent PBE0, 6 runs (137 atoms): 286 to 802 s each on 16 vCPUs (AMD EPYC, Intel Xeon).", "melt and quench of the insulator on the channel with PET-MAD, 10 runs (307 atoms): 1,260 to 2,042 s each on 16 vCPUs (AMD EPYC).", "r²SCAN relaxation of the stack in the DFT code, 10 runs (403 atoms): 172 to 356 s each on 16 vCPUs (AMD EPYC, Intel Xeon)."]}